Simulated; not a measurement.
{"formula": "C20H22Mo2N2O8", "space_group": "P-1", "property": "spin–orbit splittings at the band edges", "method": {"name": "r²SCAN with spin–orbit coupling", "program": "dft", "known_error": "In our tests on 11 semiconductors with no atom heavier than tellurium, r²SCAN's split-off energies were typically 5% under the measured ones (in Carrier and Wei, arXiv:cond-mat/0403409), while its gaps are usually too narrow, and its spin splittings have had only one test against measurement (Sakano et al., arXiv:1205.3005)."}, "notes": ["The bands, and so the gap, were made self-consistent with spin–orbit coupling, with no atom moved.", "The crystal has an inversion, which with time reversal keeps every level twofold, so no band's spins are split.", "Coordinates of k are in the reciprocal axes of the conventional cell."], "caution": "The crystal's structure or ground state is in some doubt; see the notes after the results.", "values": {"r²SCAN_gap_without_the_coupling_eV": 0.67, "r²SCAN_gap_with_the_coupling_eV": 0.67, "valence_top_at": "zone-boundary point k = (0, 0, 0.5)", "conduction_bottom_at": "zone-boundary point k = (0.5, 0, 0)", "valence_spin_splitting_meV": 0, "valence_spin_splitting_coefficient_α_eV_Å": 0, "conduction_spin_splitting_meV": 0, "conduction_spin_splitting_coefficient_α_eV_Å": 0}, "structure": {"cell": {"a": 7.475, "b": 8.306, "c": 9.578, "alpha": 99.14, "beta": 112.93, "gamma": 102.27}, "sites": [["N", "2i", 0.2499, 0.1902, 0.29], ["H", "2i", -0.0142, 0.118, 0.0838], ["H", "2i", 0.0445, 0.5047, 0.8284], ["H", "2i", 0.0824, 0.4577, 0.356], ["H", "2i", 0.1355, 0.2797, 0.9417], ["H", "2i", 0.2218, 0.5819, 0.273], ["H", "2i", 0.2991, 0.8633, 0.176], ["H", "2i", 0.2996, 0.5367, 0.6328], ["H", "2i", 0.3204, 0.4065, 0.8388], ["H", "2i", 0.3817, 0.7849, 0.035], ["H", "2i", 0.4028, 1.0032, 0.0837], ["H", "2i", 0.4745, 0.7239, 0.5146], ["Mo", "2i", 0.0605, 0.0714, 0.4388], ["C", "2i", 0.0579, 0.7108, 0.3671], ["C", "2i", 0.083, 0.552, 0.2891], ["C", "2i", 0.1454, 0.1935, 0.1412], ["C", "2i", 0.23, 0.287, 0.063], ["C", "2i", 0.3789, 0.0733, 0.7404], ["C", "2i", 0.4124, 0.8931, 0.1315], ["C", "2i", 0.4339, 0.3902, 0.1438], ["C", "2i", 0.446, 0.2842, 0.3661], ["C", "2i", 0.4646, 0.499, 0.9235], ["C", "2i", 0.4578, 0.6134, 0.7004], ["O", "2i", 0.0191, 0.2967, 0.5353], ["O", "2i", 0.1069, 0.8488, 0.3311], ["O", "2i", 0.2255, 0.9833, 0.7508], ["O", "2i", 0.3566, 0.1355, 0.6235]], "relaxed_in": "r²SCAN+rVV10", "starting_structure": "a measured one from the Crystallography Open Database"}, "ground_state": {"method": "r²SCAN+rVV10", "program": "dft", "energy_above_hull_meV_per_atom": 191, "magnetic_order": "none"}, "notes_on_the_results": {"notes": ["Without the coupling, neither edge is a threefold level that lies clear of the other bands, so no split-off energy is given.", "The remaining notes are on the crystal's structure and ground state.", "At its size, the gap in r²SCAN+rVV10 is typically 20 to 40% too narrow, by our tests, and can be under half the real one."]}, "run_times": {"this_property": ["r²SCAN single point, 2 runs (54 atoms): 9 s (18 k-points) and 23 s (100 k-points) on 16 vCPUs (AMD EPYC).", "r²SCAN single point with band energies, 3 runs (54 atoms, 48 k-points): from 20 s (bands at 30 k-points) to 37 s (bands at 180 k-points) on 16 vCPUs (AMD EPYC), summing to 88 s.", "r²SCAN+SOC single point with band energies (54 atoms, 36 k-points, with a search for the band edges over many further k-points): 54 s on 16 vCPUs (AMD EPYC).", "Together these used 46 vCPU-minutes."]}}